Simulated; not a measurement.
{"formula": "BaYGa2", "space_group": "P4/mmm", "property": "orbital make-up of the electronic states", "method": {"name": "r²SCAN, with Löwdin's projections of the states", "program": "our DFT code", "known_error": "In our tests on 61 crystals, our DFT code and VASP agreed within 0.05 eV on a centre and 1 point on a share nine times in ten, but another choice of orbitals often changes a share by 10 to 60% of itself, and typically moves a centre by 0.1 eV, or by 0.3 for an early metal's d and 0.7 for a metal's p."}, "notes": ["Our DFT code projects the states on free atoms' orbitals, made orthogonal by Löwdin's method, and our own script averages over energy, so counts and shares are approximate.", "A shell's centre is the mean energy of the middle 80% of its filled states, over all its element's atoms, and its marks are the means around their 10% and 90% points. Its count includes its share of the bonds, so a formally empty shell has one too.", "Energies are from the Fermi level, and states are counted down to −17 eV. A shell may have gaps between its marks, so its centre is a mean and needn't be a level. Weight in a distant band can pull a mark far out, and the centre too.", "Densities of states are of both spins, and are converged to about 5%, except beside narrow peaks and in dips. Those at the Fermi level are averaged over about 0.1 eV, so beside a steep edge they take in its tail.", "The rest of the states lies in shells that aren't named, such as most elements' outer s, or in no orbital, as between the atoms. Most metals' empty p shells aren't projected on, so their neighbours' counts and shares take in part of that weight.", "The empty d shell of Ba is projected on for the shares, and not for the counts.", "The d shells of Ba and Y are wide enough to take in part of the neighbours' states, so their weight in the filled states and at the Fermi level can be too high.", "These states are calculated without spin–orbit coupling, which would split Ba 5p."], "structure": {"cell": {"a": 3.831, "c": 7.569}, "sites": [["Ba", "1a", 0, 0, 0], ["Y", "1b", 0, 0, 0.5], ["Ga", "2h", 0.5, 0.5, 0.3087]], "relaxed_in": "r²SCAN", "starting_structure": "a calculated one from the Alexandria database"}, "values": {"filled_shells": {"Ba 5p": {"electrons_per_atom": 5.9, "centre_eV": -14.14, "lower_mark_eV": -14.6, "upper_mark_eV": -13.8}, "Y 4d": {"electrons_per_atom": 2.1, "centre_eV": -2.21, "lower_mark_eV": -6.1, "upper_mark_eV": -0.3}, "Ga 4s": {"electrons_per_atom": 1.4, "centre_eV": -5.93, "lower_mark_eV": -7.5, "upper_mark_eV": -3.1}, "Ga 4p": {"electrons_per_atom": 2.4, "centre_eV": -1.64, "lower_mark_eV": -5.1, "upper_mark_eV": -0.4}}, "states_at_the_fermi_level_per_eV_per_atom": 0.6, "mean_states_per_eV_per_atom_in_ranges_from_the_fermi_level": {"−1.5 to 0 eV": 0.7, "−0.3 to 0 eV": 0.55, "0 to 0.3 eV": 0.64, "0 to 1.5 eV": 0.72}, "shares_at_the_fermi_level_percent": {"Ga 4p": 39, "Y 4d": 29, "Ba 5d": 21, "Ga 4s": 5, "the rest": 5}, "states_at_the_fermi_level_per_eV_per_atom_of_its_element": {"Ba 5d": 0.51, "Y 4d": 0.68, "Ga 4s": 0.064, "Ga 4p": 0.47}}, "ground_state": {"method": "r²SCAN", "program": "our DFT code", "energy_above_hull_meV_per_atom": 94, "magnetic_order": "none"}, "notes_on_the_results": {"notes": ["Within 1.5 eV of the Fermi level the density of states, per eV and atom and averaged over about 0.1 eV, is highest (1.30) at the upper end of that range. Within 1.5 eV of the Fermi level it is lowest (0.47) at +0.65 eV."]}, "run_times": {"this_property": ["Our DFT code, r²SCAN single point with density of states, 2 runs (4 atoms, 405 k-points, 2,601-point k-mesh for the density of states): 17 to 23 s each on 4 vCPUs (AMD EPYC).", "Of these, the runs added for the analysis of the shells (methods run: r²SCAN) used 68 vCPU-seconds.", "Of these, the runs added for the analysis of the Fermi level (methods run: r²SCAN) used 92 vCPU-seconds.", "A calculation may also rest on runs that weren't added for it."]}}